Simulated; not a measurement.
{"formula": "TaVMn2Ir2Al2", "space_group": "P-4m2", "property": "Mössbauer parameters", "of": {"nucleus": "193Ir"}, "method": {"name": "r²SCAN", "program": "dft", "known_error": "These runs use's own PAW data, which differ from the ground state's."}, "notes": ["Spin–orbit coupling is left out, which can move the gradients at and beside Ta and Ir. In our tests it moved some heavy elements' by next to nothing, and Bi's in Bi₂Se₃ by over half."], "caution": "The crystal's structure or ground state is in some doubt; see the notes after the results.", "values": {"sites": {"Ir": {"isomer_shift_mm_per_s": 1.03, "quadrupole_splitting_mm_per_s": -0.09, "Vzz_1e21_V_per_m2": -0.57, "asymmetry": 0.7, "Vzz_axis": "at right angles to c"}}}, "structure": {"cell": {"a": 4.228, "c": 5.99}, "sites": [["Ta", "1a", 0, 0, 0], ["V", "1c", 0.5, 0.5, 0.5], ["Mn", "2g", 0, 0.5, 0.2603], ["Ir", "2g", 0, 0.5, 0.7443], ["Al", "1b", 0.5, 0.5, 0], ["Al", "1d", 0, 0, 0.5]], "relaxed_in": "r²SCAN", "starting_structure": "a calculated one from the Open Quantum Materials Database"}, "ground_state": {"method": "r²SCAN", "program": "dft", "energy_above_hull_meV_per_atom": 46, "magnetic_order": "none"}, "notes_on_the_results": {"notes": ["The parameters are for atoms at rest. Velocities are for the γ ray of 73 keV. The splitting has the sign of eQVzz, for the ground level's tabulated quadrupole moment Q of +751 mb (Stone, IAEA, INDC(NDS)-0833, 2021).", "By Löwdin's projections in the DFT code, Ir's d orbitals hold 7.99 electrons, and dxy + dx²−y² − (dxz + dyz)/2 − dz² is +0.01, with z along the axis of Vzz. These counts move charge from anions to cations, so they compare only between sites with like neighbours, and to about 0.03 electron. A positive imbalance makes Vzz more positive, but uneven p orbitals, which aren't counted, often outweigh it.", "The isomer shift is against Ir metal, from the density at the nucleus by a straight line that is fitted to the measured shifts of 7 sites. So few sites make the known error itself unsure, and five of them are complex ions, which we calculated in salts of our own choice.", "The remaining notes are on the crystal's structure and ground state.", "The ground state's bands, in r²SCAN, touch or overlap only slightly, and that functional can close a real gap."]}, "run_times": {"this_property": ["r²SCAN single point with electric field gradients (8 atoms, 3,528 k-points): 85 s on 4 vCPUs (Intel Xeon).", "r²SCAN single point with electric field gradients on a coarser k-mesh as a check (8 atoms, 1,694 k-points): 49 s on 4 vCPUs (Intel Xeon).", "r²SCAN single point (8 atoms, 810 k-points): 33 s on 4 vCPUs (Intel Xeon).", "Together these used 11 vCPU-minutes."]}}